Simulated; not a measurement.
{"subject": "Diffusion of one Zr adatom on fcc Co(100)", "series": ["Adatoms on fcc Co(100), in which the adatom changes", "Zr adatoms on metals' fcc (100) faces, in which the substrate's metal changes"], "substrate": "The cell has Co₈₀ and one adatom, in 10.06 × 10.06 Å at 90°, and is 22.8 Å high. It was cut from the fcc crystal (a = 3.557 Å in RPBE), with close-packed rows along x, and its lowest 32 atoms are held. In RPBE the slab's moments of over 0.3 μB are all parallel. The clean slab was relaxed in each semilocal method, also from one random shake, which found nothing lower by over 0.02 eV. No other reconstruction was tried, whatever the real face does.", "method": {"RPBE": "Plane-wave PAW in the DFT code, with a cutoff of 420 eV (the middle of a smooth one), 3 × 3 k-points centred on Γ, Gaussian smearing of 0.15 eV extrapolated to zero, and a dipole correction. Spin is collinear, with a free moment. Each site and saddle is converged to 0.03 eV/Å on DFT's own forces, and each saddle's DFT curvature along its path is negative or nearly zero, unless a doubt says otherwise. Forces had an SCF tolerance of 1e-6 eV an atom, which is looser than the default. Each energy had the default, and the program's search for lower electronic states. In a magnetic slab that search keeps the order of the slab's moments.", "r²SCAN+rVV10": "Converged in the same way at its own lattice constant (-1.5%), with a cutoff of 510 eV. Its points began at RPBE's, and it had no search of its own for other sites or paths.", "search": "The learned potential PET-OMat-S v1.0.0, corrected to this case's 17 RPBE points, proposed the structures. From 5 unlike places it found 1 site and traced 1 path between sites, and 2 exchanges with one surface atom, of which DFT followed the lowest if it came within about 0.6 eV of the hops. Every energy here is DFT's, but which sites a saddle joins, and the stability of each point in other directions, rest on that corrected potential. An exchange that DFT didn't follow can still end far below the adatom's lowest site.", "left_out": "The energies have no zero-point or thermal part, and no spin–orbit coupling. The cell is neutral, and the surface has no defects but those named."}, "known_errors": ["Against 87 measured barriers on flat faces, mostly of metals, r²SCAN+rVV10's median error is 26% (0.08 eV), more often too high than too low, which misses our mark of 20%. Between cases that share an adatom or a substrate and differ by over 0.1 eV, it has the right order in 169 of 186 pairs, with a mean error of 47% of the mean difference. The measurements have errors too, and those of different laboratories sometimes differ severalfold. On the 67 that all three have, the median errors are 25% in r²SCAN+rVV10, 26% in PBEsol and 19% in RPBE.", "Against 26 measured adsorption energies of metal atoms, nearly all on metals, r²SCAN+rVV10's median error is 26% (0.53 eV; always guessing the measured median gives 15%), and it binds too strongly in 21. That misses our mark of 10%.", "A harder search from other starts, begun on another potential, was made for 24 random cases of this sort. It changed none of 31 barriers by over 0.03 eV, and 2 more had a value in only one of the searches. Rearranged structures are only met by chance, and it met one over 0.1 eV below the usual search's lowest in 1 of those cases. In one its lowest site was 1.6 eV (20%) higher.", "In 15 random cases on flat metals, two more layers with a finer k-mesh and more vacuum changed barriers by a mean of 0.01 eV (2% of their mean size) and at most 0.03 eV, and adsorption energies by a mean of 0.04 eV (1% or less of their mean size) and at most 0.14 eV. In 1 case the larger cell gave no barrier. In one more the two cells' lowest sites were unlike structures, 2.8 eV apart.", "In 11 random cases on flat metals, a wider cell changed barriers by a mean of 0.01 eV (3% of their mean size) and at most 0.07 eV, and adsorption energies by a mean of 0.04 eV (1% of their mean size) and at most 0.11 eV. In one more the two cells' lowest sites were unlike structures, 1.1 eV apart."], "meanings": "An adsorption energy is from the clean slab and the free atom, and is negative where the atom binds. A barrier for hopping is the highest saddle on the lowest route that was found from the adatom's lowest site to a copy of it, less that site's energy. A structure counts as rearranged, and not as a site, if an atom of the slab has left its place, or if the adatom lies over 2 Å below where it would touch the slab from above (by covalent radii).", "energies_eV": {"barrier for hopping, in the easiest direction": {"RPBE": 0.361, "r²SCAN+rVV10": 0.263}, "adsorption energy": {"RPBE": -5.756, "r²SCAN+rVV10": -5.513}}, "rates_per_second": {"about": "At 25, 100, 250 and 400 °C, for crossing one copy of that saddle from the site that its barrier counts from, by transition-state theory with no tunnelling or recrossing. Every method takes RPBE's prefactors, which treat the adatom alone, on a held slab, as a quantum harmonic oscillator. The prefactors haven't been checked against measurements, and an error of 0.1 eV in a barrier changes a rate 49-fold at 25 °C and 5.6-fold at 400 °C.", "hopping, in the easiest direction": {"prefactor": "1.6e12, 1.6e12, 1.6e12, 1.6e12 (from vibrations of 2.1, 2.1 and 5.5 THz at the site, and 2.4 and 5.9 THz across the saddle)", "RPBE": "1.3e6, 2.2e7, 5.4e8, 3.2e9", "r²SCAN+rVV10": "5.9e7, 4.6e8, 4.8e9, 1.8e10"}}, "routes_in_RPBE": {"barrier for hopping, in the easiest direction": "Routes of this height span the whole plane. On the corrected potential one of them has 1 move, of 2.5 Å, and advances by (0.0, 2.5) Å."}, "sites_and_saddles_in_RPBE": {"lowest site": {"place": "a fourfold hollow", "nearest_neighbours_A": "2 Co at 2.49, 2 Co at 2.50", "height_over_the_clean_slab's_outermost_atom_A": 1.73, "most_displaced_atom_of_the_slab": "Co, by 0.04 Å", "adatom's_Bader_charge_e": 1.0, "adatom's_Hirshfeld_moment_muB_along_the_top_layer's": -0.94, "change_in_the_work_function_eV": -0.85, "atoms_around_the_adatom_A": "Zr 0.00 0.00 0.00; Co 1.26 1.26 -1.74; Co 1.26 -1.27 -1.74; Co -1.28 1.26 -1.73; Co -1.28 -1.27 -1.73; Co -0.01 -0.01 -3.44"}, "saddle of the hop": {"energy_over_the_lowest_site_eV": 0.361, "place": "a bridge", "nearest_neighbours_A": "2 Co at 2.27", "height_over_the_clean_slab's_outermost_atom_A": 1.75, "most_displaced_atom_of_the_slab": "Co, by 0.13 Å", "adatom's_Bader_charge_e": 0.99, "adatom's_Hirshfeld_moment_muB_along_the_top_layer's": -0.84, "change_in_the_work_function_eV": -0.82, "adatom's_rough_share_of_the_motion_along_the_path": 0.93, "atoms_around_the_adatom_A": "Zr 0.00 0.00 0.00; Co 1.30 0.00 -1.87; Co -1.29 0.00 -1.87; Co -1.24 -2.46 -1.70; Co 1.23 -2.46 -1.70; Co 1.24 2.47 -1.70; Co -1.24 2.47 -1.70; Co 0.00 -1.29 -3.51; Co 0.00 1.29 -3.51; Co 3.75 0.00 -1.75; Co -3.74 0.00 -1.75"}}, "clean_surface": {"work_function_eV": {"RPBE": 4.36, "r²SCAN+rVV10": 4.43}, "top_layer's_d_band_centre_from_the_Fermi_level_eV": {"RPBE": {"Co": -1.45}}, "largest_Hirshfeld_moment_of_an_atom_muB": {"RPBE": 1.9, "r²SCAN+rVV10": 1.97}}, "free_atom": {"moment_muB": {"RPBE": 2.0, "r²SCAN+rVV10": 4.0}, "note": "Each is that method's lowest state, while the real atom has 2 unpaired electrons (by ASE's table)."}, "run_times": ["r²SCAN+rVV10 relaxation of a bulk metal in the DFT code (1 atoms): 13 s on 8 vCPUs (AMD EPYC).", "r²SCAN+rVV10 relaxation of a clean slab (80 atoms): 447 s on 16 vCPUs (AMD EPYC).", "RPBE relaxation of a bulk metal in the DFT code (1 atoms): 6 s on 8 vCPUs (AMD EPYC).", "RPBE relaxation of a clean slab, 2 runs (80 atoms): 51 to 376 s each on 16 vCPUs (AMD EPYC, Intel Xeon).", "search for sites and paths on the learned potential PET-OMat-S v1.0.0 (81 atoms): 198 s on 8 vCPUs (Intel Xeon).", "RPBE single points that steer the search in the DFT code, 5 runs (81 atoms): 22 to 27 s each on one H100.", "search for sites and paths on the learned potential PET-OMat-S v1.0.0, corrected to the DFT points so far, 3 runs (81 atoms): 66 to 171 s each on 8 vCPUs (Intel Xeon).", "RPBE points that settle a minimum, and its search for lower states, in the DFT code (81 atoms): 36 s on one H100.", "RPBE points that settle a saddle, and its search for lower states, in the DFT code (81 atoms): 66 s on one H100.", "RPBE single point of a clean slab, with the search for lower states, in the DFT code (80 atoms): 361 s on 16 vCPUs (AMD EPYC).", "RPBE states of a free atom in the DFT code (1 atoms): 22 s on 8 vCPUs (AMD EPYC).", "RPBE single points for the adatom's vibrations in the DFT code, 2 runs (81 atoms): 34 to 38 s each on one H100.", "r²SCAN+rVV10 single point of a clean slab, with the search for lower states, in the DFT code (80 atoms): 563 s on 16 vCPUs (Intel Xeon).", "r²SCAN+rVV10 states of a free atom in the DFT code (1 atoms): 112 s on 8 vCPUs (AMD EPYC).", "r²SCAN+rVV10 points that settle a minimum, and its search for lower states, in the DFT code (81 atoms): 73 s on one H100.", "r²SCAN+rVV10 points that settle a saddle, and its search for lower states, in the DFT code (81 atoms): 61 s on one H100."]}